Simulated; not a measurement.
{"formula": "CrFe2Rh2", "space_group": "C2/c", "property": "electric field gradients and quadrupole couplings", "method": {"name": "r²SCAN", "program": "dft", "known_error": "In our tests on 74 crystals, none a known magnet or with a U, 83 quadrupole couplings lay typically 10% from the measured ones, but small ones can be far off, and in four salts with nearly degenerate d orbitals Fe's Mössbauer splittings were mostly 1.6 to 3 times too large."}, "notes": ["The gradients are for atoms at rest. Vzz is the tensor's principal value of largest size. A coupling is the size of eQVzz/h, for the isotope's tabulated quadrupole moment Q (Stone, IAEA, INDC(NDS)-0833, 2021).", "The gradients are those of the magnetic state, whose order, uneven filling of the orbitals or slight distortion can give a site a gradient or an asymmetry that the structure's symmetry forbids. Where it makes a site's atoms differ, the largest is given. An NQR line leaves out the hyperfine field of that order, which would split it.", "The remaining notes are on the crystal's structure and ground state.", "r²SCAN puts the magnetic metals Cr, Fe and Co too low in energy beside many of their compounds, so one that has been made can seem unstable, most of all where that element is among its competing phases.", "r²SCAN can give a metal moments that are too large, or that the real one lacks, and can choose the wrong order."], "caution": "Some of these results are doubtful; see the notes after them.", "values": {"sites": {"Cr": {"Vzz_1e21_V_per_m2": -0.89, "asymmetry": 0.1, "Vzz_axis": "towards a neighbouring Rh", "isotope": "53Cr", "quadrupole_coupling_size_MHz": 3.22, "highest_NQR_line_MHz": 1.61}, "Fe": {"Vzz_1e21_V_per_m2": 1.34, "asymmetry": 0.66}, "Rh": {"Vzz_1e21_V_per_m2": 4.11, "asymmetry": 0.94}}}, "structure": {"cell": {"a": 8.904, "b": 4.655, "c": 6.907, "beta": 112.8}, "sites": [["Cr", "4e", 0, 0.1667, 0.25], ["Fe", "8f", 0.1028, 0.3439, 0.9516], ["Rh", "8f", 0.1945, 0.1628, 0.6501]], "relaxed_in": "r²SCAN", "starting_structure": "a calculated one from the Alexandria database"}, "ground_state": {"method": "r²SCAN", "program": "dft", "energy_above_hull_meV_per_atom": 111, "magnetic_order": "ferrimagnetic"}, "notes_on_the_results": {"notes": ["By Löwdin's projections, Cr's d orbitals hold 4.94 electrons, and dxy + dx²−y² − (dxz + dyz)/2 − dz² is 0.00, with z along the axis of Vzz. These counts move charge from anions to cations, so they compare only between sites with like neighbours, and to about 0.03 electron. A positive imbalance makes Vzz more positive, but uneven p orbitals, which aren't counted, often outweigh it.", "At Fe and Rh, a coarser mesh of k-points may change the gradient by up to a quarter, or by 0.04 × 10²¹ V/m² where it is small.", "Where the asymmetry is near 1, Vzz's sign and axis say little."]}, "run_times": {"this_property": ["r²SCAN single point with electric field gradients, 2 runs (10 atoms, spin-polarised): 98 s (1,568 k-points) and 3.5 min (3,240 k-points) on 16 vCPUs (AMD EPYC).", "r²SCAN single point (10 atoms, 756 k-points, spin-polarised): 76 s on 16 vCPUs (AMD EPYC).", "Together these used 1.7 vCPU-hours."]}}